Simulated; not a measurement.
{"formula": "Rb2LiFeH6", "space_group": "P-3m1", "property": "relaxed structure and formation energy", "method": {"name": "r²SCAN", "program": "dft", "known_error": "On compounds other than oxides and halides in our tests, it missed measured formation enthalpies by 0.06 eV per atom and volumes by 1.6% on average. Its competing phases and elements may have used any of our builds. Put on one zero, their energies agreed within 0.13 meV per atom in nine of ten, but about one magnetic run in fifty ended in another state."}, "notes": ["A learned potential took the relaxation's first steps, and DFT finished it. No distortion of lower symmetry was looked for, except any that an order of spins or orbitals brings, so the crystal may be unstable against one.", "The hull is built from a list of measured and predicted phases of these elements, in the same method. Most of those were relaxed by a learned potential and then loosely by DFT, which in a few left the potential's cell as it was.", "In our tests the cohesive energies of 22 transition metals missed by 0.4 eV per atom on average, and a compound carries its elements' errors in proportion.", "The formation energy leaves out zero-point energy, which matters with so much hydrogen.", "Our list of phases has no other structure of this formula, so none was compared.", "Its gap is called direct or indirect in the zone of the magnetic cell, which is twice as large as the crystal's primitive cell and folds its bands.", "r²SCAN can choose the wrong magnetic order, or give one to a crystal that really has none."], "caution": "Some of these results are doubtful; see the notes after them.", "values": {"formation_energy_eV_per_atom": -0.273, "energy_above_hull_meV_per_atom": 0, "cohesive_energy_eV_per_atom": 2.45, "band_gap_eV": 1.28, "gap_is_direct": false, "least_direct_gap_eV": 1.3, "density_g_per_cm3": 2.78, "volume_Å3_per_atom": 14.32, "magnetic_order": "antiferromagnetic", "kind_of_order_is_decided_in_this_method": true, "net_moment_μB_per_formula_unit": 0.0, "dimensions_of_bonding": 3, "is_polar": false, "nearest_neighbours_Å": {"Fe–H": 1.61, "Li–H": 1.93, "Rb–H": 2.97}, "neighbours": {"Rb": "12 H (6 at 2.97, 3 at 2.99 and 3 at 3.39 Å) [distorted RbH₁₂ anticuboctahedron]", "Li": "6 H at 1.93 Å", "Fe": "6 H at 1.61 Å [FeH₆ octahedron]", "H": "1 Fe at 1.61 Å, 1 Li at 1.93 Å and 4 Rb (2 at 2.97, 1 at 2.99 and 1 at 3.39 Å)"}, "shortest_distances_of_other_pairs_Å": {"Li–Fe": 2.4, "Rb–Fe": 3.58, "Rb–Li": 3.6}, "lowest_mixture_of_other_formulas": [{"formula": "Rb3FeH6", "space_group": "Fm-3m", "share_of_atoms": 0.667, "formation_energy_eV_per_atom": -0.178, "structure_is_from": "Alexandria"}, {"formula": "Li4FeH6", "space_group": "R-3c", "share_of_atoms": 0.275, "formation_energy_eV_per_atom": -0.402, "structure_is_by_analogy": true}, {"formula": "H2", "share_of_atoms": 0.05}, {"formula": "Fe", "share_of_atoms": 0.008}], "energy_above_that_mixture_meV_per_atom": -44}, "structure": {"cell": {"a": 5.867, "c": 4.804}, "sites": [["Rb", "2d", "1/3", "2/3", 0.2561], ["Li", "1a", 0, 0, 0], ["Fe", "1b", 0, 0, 0.5], ["H", "6i", 0.1273, 0.8727, 0.7004]], "relaxed_in": "r²SCAN", "before_relaxation": {"source": "a calculated one, made by putting other elements into a structure from the Materials Project or the Crystallography Open Database and relaxing it with the learned potential PET-OMat", "space_group": "P-3m1", "cell": {"a": 5.923, "c": 4.845}, "sites": [["Rb", "2d", "1/3", "2/3", 0.2641], ["Li", "1a", 0, 0, 0], ["Fe", "1b", 0, 0, 0.5], ["H", "6i", 0.1277, 0.8723, 0.6986]]}}, "notes_on_the_results": {"notes": ["Through its 6 H, Li shares faces with 2 Fe. Through its 6 H, Fe shares faces with 2 Li. That count leaves out Rb.", "The formation energy is relative to bcc Rb, bcc Li, ferromagnetic bcc Fe and H₂ molecules.", "The relaxed crystal is itself among the listed phases, one from Alexandria.", "In its magnetic order, a distortion strains the crystal by up to 0.3% and shifts atoms by up to 0.03 Å, which is averaged out in the structure that is given.", "Without a U, the gap in r²SCAN of a compound with moments on an open d shell can be several times too narrow."]}, "run_times": {"relaxation_and_ground_state": ["r²SCAN single point, 3 runs (10 atoms, spin-polarised): from 17 s (80 k-points) to 32 s (384 k-points, light settings) on 4 vCPUs (Intel Xeon), summing to 70 s.", "r²SCAN single point, 3 runs (spin-polarised): from 5 s (20 atoms, 192 k-points, light settings) to 10 s (10 atoms, 825 k-points) on 16 vCPUs, summing to 24 s.", "r²SCAN relaxation (10 atoms, 384 k-points, spin-polarised, 4 steps): 15 s on 16 vCPUs (AMD EPYC).", "r²SCAN single point (10 atoms, 384 k-points, light settings): 8 s on 4 vCPUs (Intel Xeon).", "r²SCAN single point, 7 runs (20 atoms, spin-polarised): from 6 s (192 k-points, light settings) to 30 s (160 k-points) on 16 vCPUs, summing to 99 s.", "r²SCAN relaxation (20 atoms, 36 k-points, spin-polarised, 5 steps): 6 s on 16 vCPUs (AMD EPYC).", "r²SCAN single point with band energies, 2 runs (20 atoms, 160 k-points, spin-polarised): 11 s (bands at 45 k-points) and 19 s (bands at 85 k-points) on 16 vCPUs.", "Together these used 52 vCPU-minutes."]}}